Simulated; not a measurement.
{"formula": "BeSnAsP", "space_group": "I2_12_12_1", "property": "self-trapping of a carrier as a small polaron", "of": {"carrier": "electron"}, "method": {"name": "r²SCAN supercell at one k-point, searched from several distortions in PBEsol, with the carrier's self-interaction avoided by taking its energy from an orbital of the distorted, neutral cell and its forces from a run with a twentieth of it", "program": "VASP 6.6.1, with our DFT code for the permittivities", "known_error": "In 34 cases in oxides and halides, of which only three were free holes, it agreed with measurement on whether a carrier traps itself."}, "notes": ["A starting distortion around a single atom was calculated for Sn, and for no other element.", "The values leave out spin–orbit coupling."], "values": {"trapping_energy_eV": 0.0}, "structure": {"cell": {"a": 5.509, "b": 5.508, "c": 11.087}, "sites": [["Be", "4c", 0, 0.25, 0.1321], ["Sn", "4c", 0, 0.25, 0.6268], ["As", "4b", 0.25, 0.443, 0], ["P", "4a", 0.2026, 0, 0.25]], "relaxed_in": "r²SCAN", "starting_structure": "a calculated one from the Open Quantum Materials Database"}, "ground_state": {"method": "r²SCAN", "program": "our DFT code", "energy_above_hull_meV_per_atom": 8, "magnetic_order": "none"}, "notes_on_the_results": {"notes": ["The supercell has 48 atoms, and its images lie 10.3 Å apart. In that cell, at one mean-value k-point, away from Γ, VASP relaxed two starting distortions with PBEsol, in which none bound the electron, and then the likeliest of them with r²SCAN. In r²SCAN, at that k-point, the undistorted cell's lowest empty orbital is 46% on Sn, 25% on As, 21% on P and 8% on Be, counting only what lies within spheres about the atoms, which would miss much of it if it is s-like.", "No self-trapped electron was found. From the likeliest starting structure it spread too far to count as localised in both functionals, even when the forces that it exerts on the atoms were artificially increased. So the trapping energy is given as 0. A large polaron, wider than the cell, isn't ruled out.", "The remaining notes are on the crystal's structure and ground state.", "At its size, the gap in r²SCAN is typically 20 to 40% too narrow, by our tests, and can be under half the real one."]}, "run_times": {"this_property": ["Our DFT code, r²SCAN single point (8 atoms, 48 k-points): 8 s on 4 vCPUs (AMD EPYC).", "Our DFT code, r²SCAN DFPT Γ-point phonons, permittivity and Born charges with their ground state (8 atoms, 128 k-points, 432-point k-mesh for the density and further k-points of its own for the field's response): 3.2 min on 16 vCPUs (AMD EPYC)."]}}